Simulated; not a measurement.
{"formula": "CsSb2O4(PO4)", "space_group": "C2/m", "property": "elastic stiffness", "method": {"name": "r²SCAN, from the stresses under strains of about 1% with the atoms relaxed, at 0 K", "program": "dft", "known_error": "In our tests of r²SCAN on semiconductors and insulators without moments, the bulk modulus was typically 6% from the measured one (167 crystals), and the shear modulus 4%, mostly too high (57)."}, "notes": ["The constants are the independent ones, in Voigt's notation, with x along a and y in the plane of a and b.", "The first three moduli are a polycrystal's, as Hill's means of Reuss's and Voigt's bounds, and they give the sound speeds and the Debye temperature. The hydrostatic bulk modulus is a single crystal's, in the limit of zero pressure. The minimum conductivity is Cahill's estimate of what vibrations alone would carry in the same solid fully disordered, at high temperature, and isn't the crystal's.", "An elastically stable crystal can still have unstable vibrations.", "The values leave out spin–orbit coupling.", "The remaining notes are on the crystal's structure and ground state.", "The gap in r²SCAN is typically 20 to 30% too narrow, by our tests."], "structure": {"cell": {"a": 18.278, "b": 7.196, "c": 13.759, "beta": 120.42}, "sites": [["Cs", "4i", 0.1115, 0, 0.4276], ["Cs", "4i", 0.1364, 0, 0.9146], ["Sb", "4i", 0.3732, 0, 0.2295], ["Sb", "4i", 0.451, 0, 0.7363], ["Sb", "8j", 0.2057, 0.2511, 0.2307], ["P", "4i", 0.3413, 0, 0.4375], ["P", "4i", 0.3928, 0, 0.0038], ["O", "4i", 0.161, 0, 0.1897], ["O", "4i", 0.2478, 0, 0.7251], ["O", "4i", 0.338, 0, 0.0601], ["O", "4i", 0.39, 0, 0.5644], ["O", "4i", 0.4038, 0, 0.3936], ["O", "4i", 0.4872, 0, 0.0928], ["O", "8j", 0.0351, 0.3217, 0.7401], ["O", "8j", 0.1188, 0.2943, 0.2705], ["O", "8j", 0.127, 0.3233, 0.068], ["O", "8j", 0.2065, 0.2973, 0.808], ["O", "8j", 0.2153, 0.3245, 0.6042]], "relaxed_in": "r²SCAN", "starting_structure": "a measured one from the Crystallography Open Database"}, "values": {"bulk_modulus_GPa": 84.2, "shear_modulus_GPa": 49.2, "young_modulus_GPa": 124, "poisson_ratio": 0.26, "elastically_stable": true, "elastic_constants_GPa": {"C11": 190, "C12": 44.1, "C13": 26.0, "C22": 165, "C23": 35.6, "C33": 194, "C44": 36.5, "C55": 39.3, "C66": 39.0, "C15": -7.4, "C25": -1.8, "C35": -1.7, "C46": -7.7}, "density_g_per_cm3": 4.56, "hydrostatic_bulk_modulus_GPa": 84.0, "bulk_modulus_bounds_GPa": [84.0, 84.4], "shear_modulus_bounds_GPa": [46.0, 52.5], "universal_anisotropy_index": 0.71, "bulk_over_shear_modulus": 1.71, "young_moduli_along_x_y_z_GPa": [176, 150, 184], "linear_compressibilities_along_x_y_z_per_TPa": [3.79, 4.23, 3.89], "longitudinal_sound_speed_km_per_s": 5.73, "transverse_sound_speed_km_per_s": 3.29, "mean_sound_speed_km_per_s": 3.65, "debye_temperature_K": 429, "minimum_lattice_thermal_conductivity_W_per_m_K": 1.1}, "ground_state": {"method": "r²SCAN", "program": "dft", "energy_above_hull_meV_per_atom": 0, "magnetic_order": "none"}, "run_times": {"this_property": ["r²SCAN relaxation in a fixed cell for the elastic constants, 9 runs (48 atoms, 30 k-points): from 32 s (6 steps) to 1.7 min (7 steps) on 16 vCPUs, summing to 8.0 min."]}}